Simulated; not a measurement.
{"formula": "Ca2MgSi2", "space_group": "C2/m", "property": "Bader charges", "method": {"name": "r²SCAN, with Bader's analysis of the density", "program": "our DFT code", "known_error": "In our tests on over 100 crystals, our DFT code's and VASP's mean charges of an element differed by 0.01 e in the median, and by about 0.3 e at most, in perchlorates, where our DFT code's match a calculation with all the electrons."}, "notes": ["Sites are numbered by element in the order of the structure's list, and are given only where an element's atoms differ by 0.05 e or more.", "A Bader charge is not an oxidation state: in a salt it's usually smaller, and in an alloy it also counts how the atoms share the space.", "Our own script averages the atoms' charges, and gives any maximum of the density on a bond between two like atoms of a non-metal or metalloid to those atoms.", "Electrons between the atoms, as in an electride, count as an atom's unless the density has a maximum there."], "structure": {"cell": {"a": 11.314, "b": 4.492, "c": 10.591, "beta": 119.77}, "sites": [["Ca", "4i", 0.0131, 0, 0.1852], ["Ca", "4i", 0.1803, 0, 0.5999], ["Mg", "4i", 0.2799, 0, 0.1276], ["Si", "4i", 0.3756, 0, 0.9334], ["Si", "4i", 0.4834, 0, 0.6081]], "relaxed_in": "r²SCAN", "starting_structure": "a calculated one from the Alexandria database"}, "values": {"mean_charges_e": {"Ca": 1.34, "Mg": 1.47, "Si": -2.08}, "charges_of_unlike_sites_e": {"Si1": -2.17, "Si2": -1.99}, "mean_basin_volumes_Å3": {"Ca": 15.4, "Mg": 7.5, "Si": 39.3}}, "ground_state": {"method": "r²SCAN", "program": "our DFT code", "energy_above_hull_meV_per_atom": 63, "magnetic_order": "none"}, "run_times": {"this_property": ["Our DFT code, r²SCAN single point with Bader charges (10 atoms, 432 k-points): 14 s on 16 vCPUs (AMD EPYC)."]}}